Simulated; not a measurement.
{"material": "AlN with Zn on 16.7% of the cation sites and Si on 16.7% of the cation sites, as a (0001) film at -3% biaxial strain", "series": ["AlN with 8 X on cation sites and 8 Si on cation sites, in a cell of 48 formula units, as a film at -3% strain: the element X changes", "AlN with 8 Zn on cation sites and 8 X on cation sites, in a cell of 48 formula units, as a film at -3% strain: the element X changes", "AlN with n Zn on cation sites and n Si on cation sites, in a cell of 48 formula units, as a film at -3% strain: the number n changes", "AlN with 8 Zn on cation sites and 8 Si on cation sites, in a cell of 48 formula units, as a film: the strain changes"], "method": "Plane-wave PAW DFT in our DFT code, with static nuclei, in a neutral periodic cell of 48 formula units, Al32Zn8Si8N48. Structures were searched with the learned potential PET-MAD, which also proposed the steps, and relaxed on r²SCAN+rVV10's forces at the k-point (¼, ¼, ¼). Values in r²SCAN, PBEsol and LDA are each relaxed again in that functional, on its own lattice, and HSE06's are single points on the r²SCAN+rVV10 structures. Energies, gaps and charges are taken on four k-points that include Γ, after a search for lower electronic states, which also tries spin in the main method, and in the others if the gap is narrow. A gap is between the last filled and the first empty level there, a defect's included. The smooth cutoff is centred at 570 eV, or 510 eV in HSE06. The film is a bulk cell with no surfaces, whose plane is held at this strain from the same composition's stress-free wurtzite phase (positive is tensile). Its height is free. The cations are in one fixed quasi-random arrangement. Coordinations are Hoppe's effective ones, with their weighted bond lengths. The dopants' and vacancies' sites aren't searched again in the reversed state, so it can differ in energy. Uniform reversal is a climbing elastic band on which the columns of atoms along c are held in step. The atoms are otherwise free. A barrier is its top over the starting state. That top wasn't tested for a second unstable direction, so a lower way may lie beside it. The polarisation is half the charge that a reversal moves along c, by Berry phases. Those phases, and the images' and the reversed state's energies, are at (¼, ¼, ¼). The steepest slope is the field along c at which the band's own path would run downhill throughout. Nothing is relaxed in a field, so it only estimates the intrinsic coercive field. Real films switch by nuclei and moving walls, at lower fields. The free path holds no atoms, and its barrier depends on the cell's size. It was searched with PET-MAD, on which its way between the saddles rests. The other methods have only the saddle that is highest in the main one.", "known_errors": ["The checks against measurements give mean differences, for r²SCAN+rVV10 unless another method is named. Our marks were set beforehand. A value's is in brackets, and changes between compositions or stresses have to be within 50% of their size, with 80% going the right way.", "The polarisation, against the remanent one of AlScN, AlBN, AlYN, AlGdN, GaScN and ZnMgO films: 7% off on 15 values (mark 10%); the changes are 37% off; 6 of 6 go the right way. This met our marks.", "The steepest slope of a uniform reversal's energy against its polarisation, in stress-free cells, against alloy films' coercive fields: 4.0 times as large on 9 values (mark 50%). This missed our marks. In clamped AlScN it's 6 times. Films switch by nuclei and moving walls.", "That slope's relative changes, against those of coercive fields: the changes are 39% off; 12 of 14 go the right way. This met our marks.", "Barriers have no measured values. Other dopants weren't checked, nor the effects of vacancies.", "VASP's r²SCAN+rVV10 differs by 1% on 6 barriers (of 228 meV per formula unit on average).", "In undoped crystals, on 24 barriers (of 409 meV per formula unit on average), the differences from the RPA are 3% for r²SCAN+rVV10, 4% for r²SCAN, 8% for PBEsol, 4% for LDA and 2% for HSE06.", "The free path is searched twice, the second time harder, and the lower sound one is kept. ", "Our DFT code warns that the Berry phases' mesh is coarse, but 2×2×4 k-points changed 7 polarisations by 0.2% at most.", "Another quasi-random arrangement of the dopants changed 12 uniform barriers by 4% on average, and 19 meV per formula unit at most."], "starting_state": {"r²SCAN+rVV10": {"a_A": 3.005, "c_A": 5.078, "c_over_a": 1.69, "mean_u": 0.3712, "least_and_most_buckling_of_a_column_A": [0.56, 0.75], "volume_per_cation_site_A3": 19.86, "by_element": {"Al": {"coordination": 3.9, "bond_A": 1.854, "bader_charge_e": 2.5}, "Zn": {"coordination": 3.9, "bond_A": 1.975, "bader_charge_e": 1.1}, "Si": {"coordination": 3.9, "bond_A": 1.747, "bader_charge_e": 3.17}, "N": {"coordination": 3.7, "bond_A": 1.841, "bader_charge_e": -2.38}}, "mean_stress_in_the_plane_GPa": -15.7}, "gap_eV": {"r²SCAN+rVV10": 3.14, "HSE06": 4.03}}, "uniform_reversal": {"by the layered hexagonal structure": {"motion": "Each buckled layer flattens, and buckles the other way.", "barrier_meV_per_formula_unit": {"r²SCAN+rVV10": 689.5, "r²SCAN": 678.2, "PBEsol": 658.0, "LDA": 682.8, "HSE06": 687.3}, "polarisation_uC_per_cm2": {"r²SCAN+rVV10": 152.4, "r²SCAN": 151.7, "PBEsol": 151.9, "LDA": 154.8}, "steepest_slope_as_a_field_there_and_back_MV_per_cm": {"r²SCAN+rVV10": [61.3, 63.4], "r²SCAN": [61.4, 63.2], "PBEsol": [57.1, 59.0], "LDA": [60.1, 62.1]}, "reversed_state's_energy_meV_per_formula_unit": {"r²SCAN+rVV10": 0.3, "r²SCAN": 0.4, "PBEsol": 0.6, "LDA": 0.6}, "r²SCAN+rVV10": {"anions'_mean_travel_against_the_cations_A": 1.308, "effective_charge_of_an_anion_over_that_travel_e": -2.89, "images": {"charge_switched_uC_per_cm2": [0.0, 2.4, 12.5, 35.7, 70.5, 112.9, 157.8, 199.4, 237.7, 269.6, 291.7, 302.4, 304.8], "energy_meV_per_formula_unit": [0.0, 12.9, 81.4, 256.1, 488.0, 647.3, 689.8, 643.8, 484.7, 261.8, 89.5, 15.1, 0.3], "largest_force_left_eV_per_A": 0.06}}, "top": {"r²SCAN+rVV10": {"a_A": 3.005, "c_A": 5.114, "c_over_a": 1.702, "mean_u": 0.5051, "least_and_most_buckling_of_a_column_A": [-0.04, -0.02], "volume_per_cation_site_A3": 20.0, "by_element": {"Al": {"coordination": 3.3, "bond_A": 1.784, "bader_charge_e": 2.51}, "Zn": {"coordination": 3.2, "bond_A": 1.884, "bader_charge_e": 1.1}, "Si": {"coordination": 3.3, "bond_A": 1.677, "bader_charge_e": 3.15}, "N": {"coordination": 3.3, "bond_A": 1.775, "bader_charge_e": -2.38}}, "mean_stress_in_the_plane_GPa": -36.1}, "gap_eV": {"r²SCAN+rVV10": 2.58, "HSE06": 3.37}}}}, "lowest_free_path_found": {"search": "PET-MAD relaxed 10 paths, towards 1 reversed state. The one that was kept, by its r²SCAN+rVV10 top, began as the route by the layered hexagonal structure, taken by single columns. It has 20 high summits in PET-MAD, of which r²SCAN+rVV10 refined 1.", "barrier_meV_per_formula_unit": {"r²SCAN+rVV10": 99.2, "r²SCAN": 93.9, "PBEsol": 98.0, "LDA": 103.5, "HSE06": 94.0}, "r²SCAN+rVV10": {"barrier_eV_per_cell": 4.76, "barrier_over_the_lowest_uniform_one": 0.14, "columns_at_the_top": {"under a fifth of the way": 13, "on their way": 1, "over four fifths of the way": 10}}, "top": {"r²SCAN+rVV10": {"a_A": 3.005, "c_A": 5.204, "c_over_a": 1.732, "mean_u": 0.4862, "least_and_most_buckling_of_a_column_A": [-0.81, 0.8], "volume_per_cation_site_A3": 20.35, "by_element": {"Al": {"coordination": 3.8, "bond_A": 1.846, "bader_charge_e": 2.51}, "Zn": {"coordination": 3.8, "bond_A": 1.971, "bader_charge_e": 1.1}, "Si": {"coordination": 3.8, "bond_A": 1.737, "bader_charge_e": 3.16}, "N": {"coordination": 3.6, "bond_A": 1.832, "bader_charge_e": -2.38}}, "mean_stress_in_the_plane_GPa": -15.9}, "gap_eV": {"r²SCAN+rVV10": 2.91, "HSE06": 3.8}}}, "changes": {"from": "AlN with Zn on 16.7% of the cation sites and Si on 16.7% of the cation sites, as a (0001) film at 0% biaxial strain", "the barrier to uniform reversal by the layered hexagonal structure, in meV per formula unit": {"r²SCAN+rVV10": 180.1, "r²SCAN": 167.2, "PBEsol": 188.0, "LDA": 198.9, "HSE06": 177.1, "methods_agree_on_the_sign": "yes"}, "the barrier on the lowest free path found, in meV per formula unit": {"r²SCAN+rVV10": 6.2, "r²SCAN": 4.3, "PBEsol": 7.4, "LDA": 9.5, "HSE06": 3.4, "methods_agree_on_the_sign": "yes"}, "the polarisation that reverses by the layered hexagonal structure, in μC/cm²": {"r²SCAN+rVV10": 14.2, "r²SCAN": 14.0, "PBEsol": 14.5, "LDA": 15.0, "methods_agree_on_the_sign": "yes"}}, "r²SCAN+rVV10_structure_at_the_top_by_the_layered_hexagonal_structure": {"cell_A": [[9.015, 0.0, 0.0], [0.0, 10.41, 0.0], [0.0, 0.0, 10.228]], "fractional_positions": {"Al": "0.0171 0.9974 0.0151; 0.1807 0.2537 0.0234; 0.9953 0.1698 0.2217; 0.9923 0.9996 0.4307; 0.1708 0.2570 0.4226; 0.0039 0.1617 0.7181; 0.1549 0.4081 0.6924; 0.9900 0.6733 0.2632; 0.1789 0.9139 0.2581; 0.9968 0.5020 0.4688; 0.9933 0.6700 0.6781; 0.1596 0.9233 0.6771; 0.3462 0.1618 0.2429; 0.4985 0.4184 0.1899; 0.4925 0.2559 0.5046; 0.3255 0.4965 0.9042; 0.4955 0.7464 0.9484; 0.4938 0.9207 0.1596; 0.5027 0.7447 0.4902; 0.5089 0.9221 0.7639; 0.8471 0.2517 0.9589; 0.6604 0.1726 0.2433; 0.6571 0.9916 0.4374; 0.8344 0.2412 0.4702; 0.6713 0.1505 0.6761; 0.8363 0.4104 0.6763; 0.6751 0.4819 0.9320; 0.8240 0.9115 0.1753; 0.6526 0.5064 0.5051; 0.8175 0.7635 0.4880; 0.6797 0.6690 0.7652; 0.8364 0.9244 0.7729", "Zn": "0.1675 0.4335 0.2374; 0.3154 0.0086 0.9293; 0.3440 0.0015 0.4959; 0.3176 0.1579 0.6793; 0.5037 0.4143 0.7283; 0.3334 0.6846 0.7176; 0.6656 0.0269 0.9894; 0.8474 0.7460 0.9540", "Si": "0.0108 0.4949 0.9702; 0.1691 0.7419 0.9521; 0.1694 0.7492 0.4783; 0.4954 0.2476 0.9175; 0.3401 0.6682 0.2192; 0.3317 0.5012 0.5180; 0.8187 0.4226 0.2664; 0.6679 0.6607 0.1671", "N": "0.0003 0.9899 0.2189; 0.1730 0.2522 0.2185; 0.0052 0.1683 0.4319; 0.1747 0.4217 0.4798; 0.0022 0.9990 0.7321; 0.1592 0.2511 0.7329; 0.0053 0.1685 0.0129; 0.1624 0.4142 0.9540; 0.9783 0.5022 0.2681; 0.1796 0.7388 0.2673; 0.9957 0.6783 0.4668; 0.1592 0.9105 0.4608; 0.9960 0.5035 0.6774; 0.1572 0.7547 0.6698; 0.0214 0.6513 0.9790; 0.1633 0.8921 0.9796; 0.3317 0.9978 0.2086; 0.5019 0.2575 0.2166; 0.3356 0.1742 0.4464; 0.4857 0.4256 0.4743; 0.3334 0.9830 0.7209; 0.5049 0.2371 0.7124; 0.3491 0.1790 0.9810; 0.4932 0.4117 0.9481; 0.3447 0.5148 0.2200; 0.5022 0.7420 0.1889; 0.3293 0.6585 0.4764; 0.4999 0.9018 0.4570; 0.3208 0.5009 0.7067; 0.5136 0.7501 0.7572; 0.3234 0.6596 0.9649; 0.5013 0.9150 0.9714; 0.6631 0.0029 0.2200; 0.8272 0.2649 0.2457; 0.6581 0.1639 0.4734; 0.8184 0.4160 0.4719; 0.6733 0.9898 0.7109; 0.8369 0.2437 0.6878; 0.6658 0.2000 0.9514; 0.8528 0.4216 0.9760; 0.6717 0.5035 0.2101; 0.8186 0.7431 0.2133; 0.6672 0.6633 0.4587; 0.8303 0.9253 0.4693; 0.6843 0.5023 0.7319; 0.8403 0.7554 0.7324; 0.6635 0.6509 0.9783; 0.8410 0.9241 0.9837"}}, "run_times": ["one route's r²SCAN+rVV10 relaxations and elastic bands in our DFT code, with starts and steps from PET-MAD (96 atoms): 799 s on 8 vCPUs (AMD EPYC 9755).", "a search for paths with PET-MAD, and its r²SCAN+rVV10 saddles in our DFT code, 2 runs (96 atoms): 2,852 to 5,221 s each on 16 vCPUs (AMD EPYC 9755, Intel Xeon 6975P-C).", "r²SCAN+rVV10 single points in our DFT code, with a search for lower electronic states and Bader charges (96 atoms): 249 s on 8 vCPUs (AMD EPYC 9755).", "the phases, bands and saddle relaxed again in r²SCAN, in our DFT code, with steps from PET-MAD (96 atoms): 645 s on 8 vCPUs (AMD EPYC 9755).", "r²SCAN single points in our DFT code, with a search for lower electronic states (96 atoms): 67 s on 8 vCPUs (AMD EPYC 9755).", "the phases, bands and saddle relaxed again in PBEsol, in our DFT code, with steps from PET-MAD (96 atoms): 616 s on 8 vCPUs (AMD EPYC 9755).", "PBEsol single points in our DFT code, with a search for lower electronic states (96 atoms): 51 s on 8 vCPUs (AMD EPYC 9755).", "the phases, bands and saddle relaxed again in LDA, in our DFT code, with steps from PET-MAD (96 atoms): 386 s on 8 vCPUs (AMD EPYC 9755).", "LDA single points in our DFT code, with a search for lower electronic states (96 atoms): 35 s on 8 vCPUs (AMD EPYC 9755).", "HSE06 single points in our DFT code, with a search for lower electronic states (96 atoms): 24 s on one H100.", "r²SCAN+rVV10 single points in our DFT code, with a search for lower electronic states and Berry phases (96 atoms): 189 s on 8 vCPUs (AMD EPYC 9755).", "r²SCAN single points in our DFT code, with a search for lower electronic states and Berry phases (96 atoms): 127 s on 8 vCPUs (AMD EPYC 9755).", "PBEsol single points in our DFT code, with a search for lower electronic states and Berry phases (96 atoms): 113 s on 8 vCPUs (AMD EPYC 9755).", "LDA single points in our DFT code, with a search for lower electronic states and Berry phases (96 atoms): 67 s on 8 vCPUs (AMD EPYC 9755)."]}